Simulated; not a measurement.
{"formula": "Ba2AgAu3Sb4", "space_group": "P-4m2", "property": "optical response and colour of a metal", "method": {"name": "r²SCAN+rVV10", "program": "dft", "known_error": "In our tests on 21 metals, its reflectance near 633 nm missed the measured one by 4 percentage points in the median, but by 19 to 28 in copper, TiN and AuAl₂, and in an earlier test by 38 in VN."}, "notes": ["The spectrum is that of independent particles, without local fields or spin–orbit coupling. The free electrons' damping isn't calculated, but taken as 0.1 eV. The transitions between bands are smeared by 0.1 eV, and their lifetimes, which would smooth peaks and dips, are left out.", "A reflectance is a flat surface's at normal incidence, and the colour is that of its mirror reflection in daylight. They and ε are means over polarisations. The film is free-standing and has that mean ε, and the sunlight is AM1.5G. The sphere is far smaller than the wavelength, and a value for a range is a mean over photon energy. The dip is the lowest clear local minimum from 390 to 750 nm, and its place is only rough.", "r²SCAN+rVV10 puts the filled d bands of Au too high, so any transitions from them begin too low, in a true metal by some tenths of an eV.", "The lowest plasmon is taken as the first energy at which ε₁ rises through zero with an ε₂ under 2, or under 5 if that zero is sharp. The strongest peak of energy loss can lie far higher. Over 8 eV ε₁ often grazes zero, so the plasmon can be many eV wide, and another zero could have counted. Its energy hasn't been tested against measurement."], "values": {"unscreened_plasma_energy_of_free_electrons_eV": 4.03, "least_unscreened_plasma_energy_over_polarisations_eV": 2.43, "polarisation_of_plasmon_and_onset": "across c", "lowest_plasmon_eV": 11.32, "interband_onset_eV": null, "reflectance_percent": {"450 nm": 49, "550 nm": 45, "633 nm": 43, "650 nm": 43}, "permittivity_at_633_nm": {"ε1": 7.2, "ε2": 15}, "dip_in_reflectance": {"wavelength_nm": 740, "reflectance_percent": 41}, "interband_ε2": {"0.5 eV": 42, "0.75 eV": 23, "1 eV": 17, "1.25 eV": 9.6, "1.5 eV": 10, "2 eV": 15, "3 eV": 13, "5 eV": 7.1}, "colour_CIELAB": {"L*": 73, "a*": 0, "b*": -4, "C*": 4}, "sunlight_absorbed_by_an_opaque_piece_percent": 49, "daylight_through_a_10_nm_film_percent": 28, "width_of_hyperbolic_range_eV": 0.0, "absorption_of_a_small_sphere_in_water_um2_per_um3": {"400 to 700 nm": 15, "700 to 1350 nm": 8.8}, "mean_interband_ε2_from_800_to_2500_nm": 18}, "structure": {"cell": {"a": 4.862, "c": 11.194}, "sites": [["Ba", "2g", 0, 0.5, 0.243], ["Ag", "1a", 0, 0, 0], ["Au", "1b", 0.5, 0.5, 0], ["Au", "2g", 0, 0.5, 0.6291], ["Sb", "1c", 0.5, 0.5, 0.5], ["Sb", "1d", 0, 0, 0.5], ["Sb", "2g", 0, 0.5, 0.8702]], "relaxed_in": "r²SCAN+rVV10", "starting_structure": "a calculated one from the Alexandria database"}, "ground_state": {"method": "r²SCAN+rVV10", "program": "dft", "energy_above_hull_meV_per_atom": 4, "magnetic_order": "none"}, "notes_on_the_results": {"notes": ["The free electrons' plasma energy is 4.03 eV (4.6 across c and 2.4 along c). The plasmon is given for light polarised across c, where the crystal conducts best. That polarisation's ε₁ first rises through zero at 1.57 eV, but with an ε₂ of 11 that is too damped to count as a plasmon. The lowest zero that is sharp, or has little loss, is the plasmon at 11.32 eV.", "Up to 8 eV, the mean ε₂ of the transitions between bands has a local peak of 16 at 2.6 eV. For light polarised across c, the ε₂ of the transitions between bands is already over 1 at 0.3 eV, the lowest energy that is looked at, so no onset is given. A clear window, in which it stays under 1 just above the plasmon, is looked for only where the plasmon lies under 5 eV.", "At 633 nm, depending on the polarisation, it reflects 41% across c and 47% along c, a contrast of 6 points.", "The absorption of a small sphere of it in water has no strong, clear peak between 0.5 and 5 eV, but rises to 72 μm² per μm³ by 5 eV. The sphere's plasmon needs ε₁ near −3.5 and a small ε₂.", "From 4.06 eV to 4.82 eV, ε₁ is negative for one polarisation and positive for another, and that is the widest of several such stretches. But to count as hyperbolic it has to be larger in size than ε₂ in both, and no such range is 0.05 eV wide. Within that stretch it comes nearest at 4.65 eV, where ε is −1.1 + 7.1i across c and 1.3 + 8.5i along c."]}, "run_times": {"this_property": ["r²SCAN+rVV10 single point with independent-particle optics (10 atoms, 256 k-points, 128-point k-mesh for the optics, 163 bands, k·p interpolation between the k-points): 2.7 min on 4 vCPUs (AMD EPYC)."]}}